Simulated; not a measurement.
{"defect": "interstitial O", "place": "3.0 Å from the electrode's outer plane at interface 1", "stack": "amorphous HfO₂ between Ru(0001) electrodes", "series": ["Interstitial O, in a stack of amorphous HfO₂ between Ru(0001) electrodes, by its depth"], "model": "The clean cell has 204 atoms and an area of 95 Å², with sides of 9.8 and 9.8 Å. It repeats the electrode and the oxide with no vacuum, so it's a shorted capacitor with two interfaces, whose outer planes of metal are 19.0 Å apart. The electrode is 5 atomic planes of hcp Ru(0001). It has r²SCAN's lattice. The oxide has its exact formula, with no further oxygen for the electrode. So thin a glass lies partly in layers along the electrodes. The learned potential PET-MAD melted the oxide and cooled it over 19 ps to its bulk's density, with springs that kept the electrode whole and the layers from mixing. r²SCAN took the lowest of 2 such stacks, tried 14 local disturbances on it (none of the last round lowered it by over 0.06 eV), and relaxed its atoms and period. It is one model, and a real interface has many structures. A barrier comes from a straight line through the oxide's inner potentials, extended towards the metal, though in a glass they can bend. ", "method": "Plane-wave PAW DFT, with waves that fade out about a cutoff of 510 eV and end at 561, a shifted 2×2×1 k-mesh and 0.2 eV of Gaussian smearing, extrapolated to none. The meta-GGA r²SCAN and the screened hybrid HSE06 each relaxed all the atoms, and the meta-GGA LAK is a single point on r²SCAN's structures. Each functional's last run had a search for lower electronic states, and a free spin unless a note says otherwise. A hybrid gives the oxide the widest gap of these, and is the least suited to the metal. The learned potential PET-MAD relaxed 28 starts at this site. r²SCAN relaxed 3 of the resulting forms, and then the lowest with its ions moved as for a higher and a lower charge. HSE06 began from r²SCAN's lowest, from any near rival of another charge, and with those moves if a level lay near the Fermi level. Before r²SCAN's lowest form was chosen, another learned potential relaxed 64 distortions of the best so far, which gave no new form to try. The lattice is the clean stack's. Every formation energy includes r²SCAN's step to a 4×4×1 mesh, which is −0.07 eV. The oxide's band edges are its bulk's in the same functional, lined up by the potential at its inner atoms. A glass's lie in the tails of its bands. The cell is neutral, so any charge on the defect comes from the electrodes, whose Fermi level sets it. Every value is for this cell's 10.5 × 10¹³ defects per cm², with no correction to a lone defect. Inside the oxide that density favours smaller charges, lowers a positive defect's levels and raises a negative one's. No value has vibrations or temperature.", "known_errors": "Against 10 measured barriers for electrons, in stacks with stoichiometric interfaces, HSE06 was 1.34 eV off on average (42% of their size), mostly too low. That failed our check, as it did no better between like cases than predicting no change. Against 8 measured barriers for electrons, in stacks with oxidised interfaces, HSE06 was 0.80 eV off on average (25% of their size), mostly too low. That failed our check, as it did no better between like cases than predicting no change. A defect's shift of the barrier had the measured sign in 9 of 9 cases in HSE06, as a median over sites, though 7 of those medians were under 0.1 eV. No formation energy or size of a shift was checked. Where this model's barriers differ from a real gate's, a defect inside the oxide can take another charge there, and its energy differs by about its charge times that. In r²SCAN, doubling the cell's area (at one k-point) lowered the formation energies of charged defects inside the oxide by 0.07 to 0.21 eV in HfO₂ (four cases, averaging 3.5% of their mean size) and by 0.4 to 0.5 eV in SiO₂ (three, 23%). It moved two in amorphous Al₂O₃ by −0.1 and +0.7 eV, the second of which had rebuilt the small cell's glass, and two at an interface by up to 0.06 eV. A harder search, from other random starts, agreed within 0.02 eV in 22 of 23 sampled cases, and lowered one O vacancy in a glass by 1.4 eV (23%). Both used only PET-MAD. Further starts from another learned potential lowered 5 of 50 cases by over 0.1 eV, by a median of 0.4 eV (19%) and up to 4.8, and the method says whether this case had those. No search annealed, so a lower form can still be missed, above all in a glass.", "notes": ["In r²SCAN Hf108 has left its site, 2.8 Å from the electrode's outer plane at interface 1, for a place 1.9 Å away and 3.5 Å from the electrode's outer plane at interface 1, in the amorphous HfO₂. So the values are of the defect together with that rearrangement.", "With a free spin HSE06 makes a false magnet of this electrode (0.26 μB on its average atom), so its values here have no spin.", "In LAK the spins of far atoms differ from the clean stack's, which adds noise to that energy.", "Only places within 3 to 4 Å of one void were tried, and in a glass a search from 1 Å away has ended half an eV apart."], "conventions": "A formation energy exchanges atoms with O₂ molecules. Edges and peaks count from the Fermi level, and the near atoms' places from the defect, with z rising through the oxide from interface 1 to 2. The barrier runs from the Fermi level to the oxide's conduction edge, and HSE06's is for its own relaxed stack. The bands' shift fades towards a far electrode because the two are shorted. The barrier's shift follows that of the bands back to the nearer interface, and a positive one raises the electrode's effective work function. A peak is one in the density of Kohn–Sham states on the oxide's atoms near the defect, between −5 and +2.8 eV, and isn't a charge transition level. An orbital of both spins that lay wholly on those atoms would count as two states.", "formation_energy_eV": {"HSE06": -1.71, "LAK": -1.72, "r²SCAN": -1.89}, "electron_barrier_of_the_clean_interface_eV": {"HSE06": 2.27, "LAK": 1.93, "r²SCAN": 1.87}, "shift_of_that_barrier_eV": {"HSE06": -0.01, "LAK": -0.04, "r²SCAN": -0.02}, "agreement_of_the_functionals": {"formation_energy": "the same sign in all, with a spread of 0.18 eV, or 10% of its mean size", "shift_of_the_barrier": "within 0.02 eV of zero in some, with a spread of 0.03 eV"}, "relaxed_structure": {"HSE06": {"bonds_angstrom": {"O205": {"Hf77": 1.91, "Hf108": 1.95}}, "new_bonds_between_host_atoms_angstrom": {"Ru64–O114": 2.06, "Ru68–O183": 2.1, "O104–Hf108": 2.19, "Hf108–O204": 2.36}, "broken_bonds_angstrom": {"Ru62–Hf108": 4.6, "Ru65–Hf108": 4.98, "Hf77–O114": 2.98, "Hf94–O143": 2.93, "Hf108–O141": 3.02, "Hf108–O168": 4.11, "O143–Hf182": 3.13}, "largest_move_of_a_host_atom_angstrom": {"within 5 Å": 1.92, "beyond": 0.39}, "near_atoms_angstrom": {"O205": [0.0, 0.0, 0.0], "Hf77": [1.89, -0.32, -0.06], "Hf108": [-1.57, -1.02, 0.53], "O183": [1.68, 1.33, -1.37], "O132": [-0.97, -2.24, -1.0], "O204": [-1.33, 0.6, 2.22], "O125": [-0.39, 2.65, 0.27], "O201": [1.73, -0.61, 2.03], "O122": [1.8, -2.21, -0.66], "O104": [-0.32, -2.29, 1.8], "Ru72": [0.06, -0.12, -3.05], "O155": [-3.21, 0.13, 0.29], "Hf94": [-0.3, 2.33, 2.33], "Hf98": [0.36, -3.47, 0.1], "Hf182": [1.55, 3.13, -0.4], "O147": [1.69, 2.64, 1.63], "O165": [3.4, 0.81, 0.77]}}, "r²SCAN": {"bonds_angstrom": {"O205": {"Hf77": 1.92, "Hf108": 1.95}}, "new_bonds_between_host_atoms_angstrom": {"Ru64–O114": 2.09, "Ru68–O183": 2.15, "O104–Hf108": 2.18, "Hf108–O204": 2.38}, "broken_bonds_angstrom": {"Ru61–Hf108": 3.68, "Ru62–Hf108": 4.56, "Ru65–Hf108": 4.96, "Hf77–O114": 2.94, "Hf94–O143": 2.93, "Hf108–O141": 2.98, "Hf108–O168": 4.08}, "largest_move_of_a_host_atom_angstrom": {"within 5 Å": 1.89, "beyond": 0.39}}}, "other_minima_without_the_electronic_search": {"r²SCAN": [{"eV_higher": 2.52, "bonded_to": "two Hf and one O"}]}, "electrons": {"HSE06": {"oxide_edges_nearest_the_defect_in_the_clean_stack_eV": {"valence": -3.26, "conduction": 2.29}, "those_edges_as_the_layer_of_defects_shifts_them_eV": {"valence": -3.25, "conduction": 2.31}, "peaks_that_it_adds_in_that_gap": "none found", "bader_electrons_gained_by_the_electrode": -0.94, "bader_charges": {"O205": -1.27, "Hf77": 2.67, "Hf108": 2.72}, "their_changes_from_the_clean_stack": {"Hf77": -0.01, "Hf108": 0.11}, "shift_of_the_oxide's_bands_eV_by_distance_from_that_interface": {"5 Å": 0.07, "8 Å": -0.01, "10 Å": -0.01, "13 Å": -0.02, "15 Å": -0.01}}, "LAK": {"oxide_edges_nearest_the_defect_in_the_clean_stack_eV": {"valence": -2.64, "conduction": 1.95}, "those_edges_as_the_layer_of_defects_shifts_them_eV": {"valence": -2.6, "conduction": 1.99}, "peaks_that_it_adds_in_that_gap": "none found", "bader_electrons_gained_by_the_electrode": -0.97, "bader_charges": {"O205": -1.27, "Hf77": 2.67, "Hf108": 2.71}, "their_changes_from_the_clean_stack": {"Hf77": 0.0, "Hf108": 0.11}, "spin_on_the_near_atoms_muB": 0.07, "shift_of_the_oxide's_bands_eV_by_distance_from_that_interface": {"5 Å": 0.08, "8 Å": -0.03, "10 Å": -0.03, "13 Å": -0.04, "15 Å": -0.02}}, "r²SCAN": {"oxide_edges_nearest_the_defect_in_the_clean_stack_eV": {"valence": -2.56, "conduction": 1.89}, "those_edges_as_the_layer_of_defects_shifts_them_eV": {"valence": -2.51, "conduction": 1.94}, "peaks_that_it_adds_in_that_gap": "none found", "bader_electrons_gained_by_the_electrode": -0.92, "bader_charges": {"O205": -1.24, "Hf77": 2.62, "Hf108": 2.67}, "their_changes_from_the_clean_stack": {"Hf77": 0.0, "Hf108": 0.11}, "spin_on_the_near_atoms_muB": 0.0, "shift_of_the_oxide's_bands_eV_by_distance_from_that_interface": {"5 Å": 0.08, "8 Å": -0.03, "10 Å": -0.02, "13 Å": -0.03, "15 Å": -0.02}}}, "run_times": ["search of the defect's forms with the learned potential PET-MAD (205 atoms): 448 s on 16 vCPUs (AMD EPYC).", "relaxation with r²SCAN, 7 runs (204 to 205 atoms): 102 to 1,830 s each on 16 vCPUs (AMD EPYC, AMD EPYC 9755, Intel Xeon 6975P-C, Intel Xeon Platinum 8375C, Intel Xeon Platinum 8488C).", "single point with r²SCAN, 3 runs (204 to 205 atoms): 483 to 1,869 s each on 16 vCPUs (AMD EPYC, Intel Xeon 6975P-C).", "relaxations with a learned potential, and not DFT (205 atoms): 11 s on one shared H100.", "single point with r²SCAN (205 atoms): 15 s on one H100.", "single point with HSE06, 3 runs (204 atoms): 61 to 1,235 s each on one H200.", "relaxation with HSE06 (204 atoms): 37 s on one H100.", "relaxation with HSE06, 2 runs (204 to 205 atoms): 1,148 to 2,903 s each on 32 vCPUs (Intel Xeon).", "single point with HSE06 (205 atoms): 1,938 s on 32 vCPUs (AMD EPYC).", "single point with LAK, 2 runs (204 to 205 atoms): 5,058 to 6,884 s each on 16 vCPUs (AMD EPYC, Intel Xeon)."]}